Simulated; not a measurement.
{"formula": "SrAu2As4", "space_group": "Fddd", "property": "Mössbauer parameters", "of": {"nucleus": "197Au"}, "method": {"name": "r²SCAN+rVV10", "program": "dft", "known_error": "Those of linear gold(I) were 11 to 38% too small, and those of square-planar gold(III) up to 1.9 mm/s off, most of all where the measured one is near zero."}, "notes": ["Spin–orbit coupling is left out, which can move the gradients at and beside Au. In our tests it moved some heavy elements' by next to nothing, and Bi's in Bi₂Se₃ by over half.", "The line was fitted to shifts from −1.47 to +2.45 mm/s, so one outside that range may be further off."], "caution": "The crystal's structure or ground state is in some doubt; see the notes after the results.", "structure": {"origin_choice": 2, "cell": {"a": 6.34, "b": 9.477, "c": 22.611}, "sites": [["Sr", "8a", 0.125, 0.125, 0.125], ["Au", "16g", 0.125, 0.125, 0.2989], ["As", "32h", 0.0426, 0.0067, 0.5526]], "relaxed_in": "r²SCAN+rVV10", "starting_structure": "a calculated one, made by putting other elements into a structure from the Materials Project or the Crystallography Open Database and relaxing it with the learned potential PET-OMat"}, "values": {"sites": {"Au": {"isomer_shift_mm_per_s": null, "quadrupole_splitting_mm_per_s": -6.87, "Vzz_1e21_V_per_m2": -64.5, "asymmetry": 0.15, "Vzz_axis": "towards a neighbouring As"}}}, "ground_state": {"method": "r²SCAN+rVV10", "program": "dft", "energy_above_hull_meV_per_atom": 44, "magnetic_order": "none"}, "notes_on_the_results": {"notes": ["The parameters are for atoms at rest. Velocities are for the γ ray of 77.3 keV. The splitting has the sign of eQVzz, for the ground level's tabulated quadrupole moment Q of +547 mb (Stone, IAEA, INDC(NDS)-0833, 2021).", "At Au the isomer shift comes out as +5.12 mm/s.", "By Löwdin's projections in the DFT code, Au's d orbitals hold 9.66 electrons, and dxy + dx²−y² − (dxz + dyz)/2 − dz² is +0.19, with z along the axis of Vzz. These counts move charge from anions to cations, so they compare only between sites with like neighbours, and to about 0.03 electron. A positive imbalance makes Vzz more positive, but uneven p orbitals, which aren't counted, often outweigh it.", "The isomer shift is against a source in Pt, from the density at the nucleus by a straight line that is fitted to the measured shifts of 12 sites. It misses those by nearly a fifth of their range, so the shift isn't given as a value.", "The remaining notes are on the crystal's structure and ground state.", "The ground state's bands, in r²SCAN+rVV10, touch or overlap only slightly, and that functional can close a real gap."]}, "run_times": {"this_property": ["r²SCAN+rVV10 single point with electric field gradients (14 atoms, 540 k-points): 2.5 min on 4 vCPUs (Intel Xeon).", "r²SCAN+rVV10 single point with electric field gradients on a coarser k-mesh as a check (14 atoms, 297 k-points): 37 s on 4 vCPUs (Intel Xeon).", "r²SCAN+rVV10 single point (14 atoms, 297 k-points): 31 s on 16 vCPUs (Intel Xeon).", "Together these used 21 vCPU-minutes."]}}